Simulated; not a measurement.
{"formula": "TaSe", "space_group": "R-3m", "property": "relaxed structure and formation energy", "method": {"name": "r²SCAN+rVV10", "program": "dft", "known_error": "On layered crystals in our tests, it missed measured formation enthalpies by 0.08 eV per atom and volumes by 1.9% on average. Its competing phases and elements may have used any of our builds. Put on one zero, their energies agreed within 0.13 meV per atom in nine of ten, but about one magnetic run in fifty ended in another state."}, "notes": ["A learned potential took the relaxation's first steps, and DFT finished it. No distortion of lower symmetry was looked for, except any that an order of spins or orbitals brings, so the crystal may be unstable against one.", "The values with spin–orbit coupling rest on a further run, with no atom moved. All the others leave it out.", "The hull is built from a list of measured and predicted phases of these elements, in the same method. Most of those were relaxed by a learned potential and then loosely by DFT, which in a few left the potential's cell as it was.", "In our tests the cohesive energies of 22 transition metals missed by 0.4 eV per atom on average, and a compound carries its elements' errors in proportion.", "The states at the Fermi level are averaged over about 0.1 eV.", "The formation energy is relative to bcc Ta and trigonal Se.", "Our list of phases has no other structure of this formula, so none was compared."], "structure": {"cell": {"a": 3.324, "c": 26.359}, "sites": [["Ta", "6c", 0, 0, 0.1257], ["Se", "6c", 0, 0, 0.3938]], "relaxed_in": "r²SCAN+rVV10", "before_relaxation": {"source": "a calculated one from the Alexandria database", "space_group": "R-3m", "cell": {"a": 3.332, "c": 28.218}, "sites": [["Ta", "6c", 0, 0, 0.128], ["Se", "6c", 0, 0, 0.3993]]}}, "values": {"formation_energy_eV_per_atom": -0.688, "energy_above_hull_meV_per_atom": 62, "cohesive_energy_eV_per_atom": 6.21, "band_gap_eV": 0.0, "states_at_fermi_level_per_eV_per_atom": 0.34, "unenhanced_sommerfeld_coefficient_mJ_per_K2_per_mol_of_atoms": 0.8, "density_g_per_cm3": 10.27, "volume_Å3_per_atom": 21.01, "magnetic_order": "none", "formation_energy_with_spin_orbit_eV_per_atom": -0.695, "band_gap_with_spin_orbit_eV": 0.0, "states_at_fermi_level_with_spin_orbit_per_eV_per_atom": 0.36, "dimensions_of_bonding": 2, "is_polar": false, "nearest_neighbours_Å": {"Ta–Se": 2.58}, "neighbours": {"Ta": "3 Se at 2.58 Å and 9 Ta (3 at 2.89 and 6 at 3.32 Å)", "Se": "3 Ta at 2.58 Å"}, "lowest_mixture_of_other_formulas": [{"formula": "Ta3Se4", "space_group": "P6_3/m", "share_of_atoms": 0.583, "formation_energy_eV_per_atom": -0.842, "structure_is_by_analogy": true}, {"formula": "Ta3Se2", "space_group": "Aem2", "share_of_atoms": 0.417, "formation_energy_eV_per_atom": -0.624, "structure_is_by_analogy": true}], "energy_above_that_mixture_meV_per_atom": 62}, "notes_on_the_results": {"notes": ["Through its 3 Se, Ta shares corners with 6 Ta (Ta–Se–Ta 80°).", "The strongest bonds, judged by their lengths, form layers, and the shortest contact between those is Se–Se at 3.72 Å.", "No lower state came from starting with parallel spins."]}, "run_times": {"relaxation_and_ground_state": ["The learned potential PET-MAD, first guess at the structure, which DFT may not use (4 atoms): 10 s on 4 vCPUs (Intel Xeon).", "r²SCAN+rVV10 single point, 4 runs (4 atoms): from 5 s (432 k-points, light settings) to 8 s (432 k-points, spin-polarised, light settings) on 4 vCPUs (AMD EPYC), summing to 28 s.", "r²SCAN+rVV10 relaxation (4 atoms, 578 k-points, 8 steps): 15 s on 4 vCPUs (AMD EPYC).", "r²SCAN+rVV10 relaxation (4 atoms, 2,646 k-points, 5 steps): 12 s on 16 vCPUs (AMD EPYC).", "r²SCAN+rVV10 single point with band energies (4 atoms, 675 k-points, bands at 276 k-points): 13 s on 4 vCPUs (AMD EPYC).", "r²SCAN+rVV10 single point with density of states (4 atoms, 2,000 k-points): 7 s on 16 vCPUs (AMD EPYC).", "r²SCAN+rVV10+SOC single point with density of states (4 atoms, 2,000 k-points): 12 s on 16 vCPUs (AMD EPYC).", "Together these used 13 vCPU-minutes."]}}